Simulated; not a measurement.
{"film": "amorphous In–Ga–Sn oxide (In:Ga:Sn = 4:1:1)", "defect": "one H in an oxygen vacancy", "series": "Single H atoms in oxygen vacancies in amorphous In–Ga–Sn oxide (In:Ga:Sn = 4:1:1), from site to site", "method": "Plane-wave PAW DFT in our DFT code, at the one k-point (¼, ¼, ¼) and at the film's own fixed lattice. r²SCAN found the structures, with the middle of a smooth cutoff at 330 eV in the searches and then at 540 eV. HSE06, DD-PBE0 and HISS are single points at those structures, at 510 eV. DD-PBE0 has 1/ε∞ = 0.254 of exact exchange, by the film's calculated ε∞, and HISS is a double range-separated hybrid. An even number of electrons was relaxed without spin, and then tested for a lower magnetic state in r²SCAN, but in the hybrids only at saddles with a narrow gap. \"HSE06, relaxed\" is no single point, but has each structure converged again in HSE06. At each charge DFT relaxed starting structures about the site, and for a full shell that stayed there a learned potential proposed more. The lowest form at the site was taken, which needn't be the lowest in the cell. Where hops were searched, it then settled, step by step, into any lower minimum that it reaches with its electrons kept, either over less than 0.2 eV or, if that minimum is no hop away, by a way no higher than its lowest hop. Values are for the settled form unless they say otherwise. Only forms with the H on metal were searched, and a hydroxyl beside trapped electrons may lie lower, as one did by 1.1 eV in r²SCAN in a cell of amorphous SnO₂. Further electrons count as the defect's if a metal within 4.2 Å of the H has a good share of them, so their trap may be a new bond beside it. Some starts at −1 moved metals, an O or the H by 1 to 3 Å to make room for one, and how fast such a form arises is unknown. The learned potential followed up only the first round of those starts, and only where that gave a new or lower form. A formation energy has the Fermi level at the conduction edge, counts O from ½O₂ and H from ½H₂ at rest, and has Kumagai and Oba's correction for a charge's images. A level (q/q′) is the Fermi level at which those charges tie. Levels are counted from the same method's conduction edge in the perfect cell, with its atoms at rest, so a negative one is in the gap and a positive one in the band. That edge is at Γ, from a 2×2×2 mesh. Electrons that spread over more than a quarter of the atoms are the band's, and give no value. Atoms' shares and charges, lengths and harmonic wavenumbers are r²SCAN's. A free energy adds the ideal gas and three modes for each atom that comes or goes, and no other change in the film's vibrations or edges. To see whether the glass itself had relaxed, each full shell's form was undone, with any missing O put back in the best of up to 25 holes. A form one hop away wasn't, and may include such a gain. It's the end of one of the lowest few hops, and others may end lower. A metal counts as bonded to O and to H within 2.65 and 2.45 Å for In, 2.35 and 2.2 Å for Ga and 2.6 and 2.35 Å for Sn. A bond to O is broken or made if it passes that by 0.15 Å on both sides. Coordinates are in Å from the O, the vacant site, the H or the middle of two H.", "film's_making": "The film is modelled by 6 cubic and periodic cells of 155 atoms, with no surface and no hydrogen of their own. They're fully oxidised (In at +3, Ga at +3, Sn at +4), so no cation dopes them, and they have no carriers. A learned potential cooled each from a melt, at 30 K/ps from 1,900 to 700 K, at no pressure. Its cations began mixed at random, and cells so small can't show whether they would separate. r²SCAN relaxed the cells to zero pressure, though a cube keeps a shear stress, mostly of 1 to 2 GPa, and aged them: it put a vacancy (neutral, and +2) or a proton at each O, or a hydride beside each metal atom, relaxed, undid that and relaxed again, and kept forms that were over 0.04 eV lower with no O–O or metal–metal bond. A wider search can still find lower ones. A sputtered or ALD film isn't made so, and its structure may differ.", "known_errors": "A random sample of defects was repeated, across some tens of amorphous oxides of In or Sn with various other cations. At the same structures, 34 r²SCAN levels differed in VASP by 0.03 eV, and 70 formation energies by 0.05 (root mean squares; 2 and 4% of the gap). From each method's conduction edge, 136 levels lay on average 0.53 eV higher in r²SCAN than in the RPA with G₀W₀'s edge, and 0.38 higher in HSE06 (20 and 14% of G₀W₀'s gap). DD-PBE0's and HISS's differed from the RPA's by 2 and 4% of it (root mean squares), though their gaps are 19 and 23% wider. None of those was a one-electron level, or that of a hydroxyl's own search. The following tests are of the same methods in amorphous In–Ga–Zn oxides, and not in this film. At 34 sites r²SCAN's search was repeated with twice the effort and another seed. Of their 60 forms, 49 kept their energy within 0.05 eV. Seven came out lower, by up to 0.4 eV (about 30% of r²SCAN's gap), and four higher, by up to 0.75. Forms in five compositions were relaxed again in cells eight times as large, in r²SCAN at the lower cutoff and with no new search. Some bare vacancies then gave their electrons to the band, and fell by 0.4 to 1.5 eV (30% of r²SCAN's gap or more), so the small cell can hold forms that a film wouldn't. They were all three neutral ones whose filled level lay within 0.3 eV of the conduction edge, three of 13 from there to 0.7, and seven of nine at +1 within 0.6, but none of 13 deeper forms. With electrons kept at the defect, 39 levels moved by 0.05 eV (root mean square; 4% of that gap), and 81 formation energies by 0.06, but 20 others, in which more than five atoms move over 0.5 Å, by 0.18 (15%). Those tests were made before starts that rearrange the film were added at −1. With about twice the starts, that form's energy then stayed within 0.05 eV at 11 of 16 sites, fell at two, by up to 0.7 eV (about half of r²SCAN's gap), and rose at three, by up to 0.5. In cells eight times as large, 20 forms with two electrons trapped beside one H were relaxed again too. Five of the nine whose filled level lay over r²SCAN's conduction edge or within 0.3 eV of it gave them to the band, but none of 11 deeper ones. With their electrons kept, their levels moved by 0.05 eV (root mean square; 3% of r²SCAN's gap).", "lab_check": "Nothing that this method gives for defects in this film has been checked against measurements. Against six measured amorphous oxides with Sn or Mg, HSE06's gaps were on average 31% too narrow, and HISS's and DD-PBE0's 12 and 15% off (root mean squares). What follows is of the same method in oxides of In, Ga and Zn alone. We found no measured thermodynamic level or formation energy of this defect in an amorphous film, so those and their trends with composition are unchecked. In crystalline ZnO, r²SCAN makes H on an O site a shallow donor, as is observed. Five of hydrogen's harmonic wavenumbers in crystalline ZnO and In₂O₃ were 5.3% from measured ones in r²SCAN (root mean square, with the stretches' anharmonicity taken out), which just misses our bar of 5%. This defect's two were 8% low and 5% high. HSE06's gap of amorphous InGaZnO₄ is 21% under measured ones, and DD-PBE0's and HISS's are 8 to 9% over.", "cell": {"atoms": "In40 Ga10 Sn10 O95", "side_Å": 12.74, "film's_density_g/cm³": 6.61}, "site": "cell 2, site 110 (In2Ga), an O that was chosen at random, apart from its cell's others", "that_O_in_the_perfect_film": {"its_metals_(and_how_many_O_each_has)": "Ga at 1.84 Å (4 O), In at 2.06 Å (5 O), In at 2.20 Å (6 O)", "Bader_charge_e": -1.28, "electron's_potential_energy_over_the_mean_at_O_eV": -0.01, "atoms_within_3.5_Å_xyz": "O 0.00 0.00 0.00; Ga -0.72 -0.62 -1.57; In -0.35 -1.13 1.69; In 0.26 1.97 0.93; O -2.25 0.49 -1.61; O 2.33 -1.07 1.30; O -0.12 0.76 2.84; O -1.26 -2.37 -1.27; O 2.26 1.98 0.15; O -1.86 2.15 1.13; O 0.28 -0.33 -3.08; O -2.48 -0.48 1.88; In -3.29 0.69 0.29"}, "cell's_gap_eV": {"r²SCAN": 1.25, "HSE06": 2.23, "DD-PBE0": 2.96, "HISS": 3.17, "HSE06, relaxed": 2.31}, "calculated_static_permittivity_in_the_correction": 15.8, "charges": [{"charge": "+1", "starting_structures": "27", "hydrogen_is": "H on metal", "hydrogen": [{"nearest_O_Å": 2.677, "its_metals": "Ga at 1.65 Å (3 O), In at 2.12 Å (5 O)", "Bader_charge_e": -0.46}], "from_the_chosen_site_Å": 0.24, "film's_change": {"furthest_move": "O by 2.02 Å", "move_over_0.5_Å": "4 O and 1 In", "bonds_broken": "5 In–O", "bonds_made": "4 In–O"}, "atoms_within_3.5_Å_xyz": "H 0.00 0.00 0.00; Ga -0.64 -0.48 -1.44; In -0.21 -0.93 1.89; O -2.11 0.68 -1.50; In 0.37 2.37 1.19; O 1.85 -1.27 1.66; O -1.19 -2.22 -1.23; O 2.62 -0.75 -1.04; O 0.38 -0.21 -2.94; O -2.28 -0.29 1.94; O -1.69 2.30 1.14; O 0.01 1.03 2.94; O 2.27 2.15 0.32; In -3.18 0.90 0.37", "H's_wavenumbers_cm⁻¹": [1546, 770, 685], "formation_energy_eV": {"r²SCAN": 2.83, "HSE06": 2.75, "DD-PBE0": 3.08, "HISS": 3.29, "HSE06, relaxed": 2.8}, "of_which_the_images'_correction_in_r²SCAN_eV": 0.05, "a_lower_form_one_hop_away": {"hop": "from H on metal to a hydroxyl", "barrier_in_r²SCAN_eV": 0.89, "formation_energy_eV": {"r²SCAN": 2.72, "HSE06": 2.76, "DD-PBE0": 3.1, "HISS": 3.68, "HSE06, relaxed": 2.83}}, "to_add_for_a_free_energy_eV": {"for its O, against 0.2 bar of O₂": {"100 °C": -0.39}, "for its H, against 0.05 bar of H₂": {"100 °C": 0.3}, "note": "Those two gases can't be in equilibrium together. In H₂, water sets a far lower potential for O, which wasn't calculated."}}, {"charge": "0", "starting_structures": "9, of which 8 gave electrons to the conduction band", "hydrogen_is": "H on metal", "hydrogen": [{"nearest_O_Å": 2.7, "its_metals": "Ga at 1.64 Å (3 O), In at 1.90 Å (5 O)", "Bader_charge_e": -0.46}], "trapped_electrons": {"of_the_highest_filled_level": "Sn with 3 O has 35% (and gains 0.68 e)"}, "from_the_chosen_site_Å": 0.42, "film's_change": {"furthest_move": "Sn by 1.86 Å", "move_over_0.5_Å": "1 Sn, 2 O and 1 In", "bonds_broken": "1 In–O and 2 Sn–O", "bonds_made": "3 In–O"}, "trapped_electrons'_Kohn–Sham_level_eV": {"r²SCAN": -0.94, "HSE06": -1.61, "DD-PBE0": -2.32, "HISS": -2.35, "HSE06, relaxed": -1.6}, "formation_energy_eV": {"r²SCAN": 6.41, "HSE06": 6.33, "DD-PBE0": 6.36, "HISS": 6.78, "HSE06, relaxed": 6.33}}, {"charge": "−1", "starting_structures": "70, of which 44 gave electrons to the conduction band, 1 trapped their charge elsewhere in the film and 1 went to another place or bonding", "hydrogen_is": "H on metal", "hydrogen": [{"nearest_O_Å": 2.655, "its_metals": "Ga at 1.63 Å (3 O), In at 2.29 Å (5 O)", "Bader_charge_e": -0.48}], "trapped_electrons": {"of_the_highest_filled_level": "In with 3 O has 27% (and gains 0.78 e), In with 4 O has 10% (and gains 0.23 e)", "closest_of_those_metals": "In–In at 2.97 Å, against 3.26 in the perfect film"}, "from_the_chosen_site_Å": 0.23, "film's_change": {"furthest_move": "O by 1.28 Å", "move_over_0.5_Å": "2 O", "bonds_broken": "3 In–O", "bonds_made": "2 In–O"}, "atoms_within_3.5_Å_xyz": "H 0.00 0.00 0.00; Ga -0.64 -0.54 -1.41; In -0.37 -1.03 2.01; In 0.31 2.23 1.24; O -2.15 0.59 -1.43; O 1.66 -1.22 1.72; O -1.15 -2.29 -1.12; O 0.34 -0.16 -2.90; O -1.77 2.17 1.21; O 2.21 2.08 0.37; O -2.39 -0.37 2.05; O -0.09 0.96 3.03; In -3.27 0.76 0.43; O 1.91 -2.38 -1.61", "H's_wavenumbers_cm⁻¹": [1590, 716, 659], "trapped_electrons'_Kohn–Sham_level_eV": {"r²SCAN": -0.26, "HSE06": -0.76, "DD-PBE0": -1.43, "HISS": -1.21, "HSE06, relaxed": -0.9}, "formation_energy_eV": {"r²SCAN": 4.57, "HSE06": 4.23, "DD-PBE0": 3.92, "HISS": 4.2, "HSE06, relaxed": 4.18}, "of_which_the_images'_correction_in_r²SCAN_eV": 0.05, "to_add_for_a_free_energy_eV": {"for its O, against 0.2 bar of O₂": {"100 °C": -0.39}, "for its H, against 0.05 bar of H₂": {"100 °C": 0.3}, "note": "Those two gases can't be in equilibrium together. In H₂, water sets a far lower potential for O, which wasn't calculated."}}], "level_(+1/−1)_from_the_conduction_edge_eV": {"r²SCAN": 0.87, "HSE06": 0.74, "DD-PBE0": 0.42, "HISS": 0.45, "HSE06, relaxed": 0.69}, "that_level_with_the_lower_forms_one_hop_away_eV": {"r²SCAN": 0.93, "HSE06": 0.74, "DD-PBE0": 0.41, "HISS": 0.26, "HSE06, relaxed": 0.68}, "stable_charge_at_the_conduction_edge,_before_any_hop": {"r²SCAN": "+1", "HSE06": "+1", "DD-PBE0": "+1", "HISS": "+1", "HSE06, relaxed": "+1"}, "those_methods_agree_on_it": true, "formation_energy_of_this_site's_vacancy_with_no_H,_before_any_settling_elsewhere,_by_charge_eV": {"+2": {"r²SCAN": 2.91, "HSE06": 3.27, "DD-PBE0": 3.94, "HISS": 4.7, "HSE06, relaxed": 3.38}, "0": {"r²SCAN": 3.76, "HSE06": 3.61, "DD-PBE0": 3.63, "HISS": 4.09, "HSE06, relaxed": 3.62}}, "energy_of_filling_it_from_H₂,_for_each_H,_with_electrons_at_the_conduction_edge_eV": {"from charge 0 to +1": {"r²SCAN": -0.93, "HSE06": -0.86, "DD-PBE0": -0.55, "HISS": -0.8, "HSE06, relaxed": -0.81}, "from charge +2 to +1": {"r²SCAN": -0.08, "HSE06": -0.52, "DD-PBE0": -0.86, "HISS": -1.41, "HSE06, relaxed": -0.57}}, "notes": ["At charge 0, the form given is a separate and much higher structure, and not the lowest charge's form with one electron fewer, so no level is taken from it.", "At charge −1, in r²SCAN, the highest filled level lies over the conduction edge or within 0.3 eV of it, so in a larger cell the band may take its electrons."], "note_on_the_runs": "A run of rough relaxations has up to four, with the time of all and the steps of the longest.", "run_times": ["rough r²SCAN relaxations of a search, in our DFT code, 46 runs (155 atoms): 55 to 2,291 s each on 4 vCPUs (AMD EPYC, Intel Xeon).", "relaxations with a learned potential, and not DFT, 2 runs (155 atoms): 6 to 7 s each on one shared H100.", "r²SCAN relaxation and single point, in our DFT code, 5 runs (155 atoms): 226 to 692 s each on 8 vCPUs (AMD EPYC, Intel Xeon).", "single points in HSE06, DD-PBE0, HISS, with the search for lower states, in our DFT code, 4 runs (155 atoms): 40 to 145 s each on one H100.", "HSE06 relaxation and single point, in our DFT code, 4 runs (155 atoms): 23 to 58 s each on one H100.", "r²SCAN force constants by finite differences, in our DFT code, 3 runs (155 atoms): 182 to 582 s each on 8 vCPUs (AMD EPYC, Intel Xeon).", "the molecule O₂ in each method, in our DFT code (2 atoms): 59 s on one H200.", "the molecule H₂ in each method, in our DFT code (2 atoms): 42 s on one H200.", "single points in r²SCAN, HSE06, DD-PBE0, HISS, with the search for lower states, in our DFT code (155 atoms): 131 s on one H100.", "single points in HSE06, with the search for lower states, in our DFT code (155 atoms): 38 s on one H100."]}